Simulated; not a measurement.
{"film": "amorphous In–Ga–Zn oxide (In:Ga:Zn = 2:1:2)", "defect": "an oxygen vacancy", "method": "Plane-wave PAW DFT in VASP 6.6.1, with the potentials In_d, Ga_d_GW, Zn, O and H, at 450 eV, in a periodic amorphous cell of about 72 metal atoms, made self-consistent at the one k-point (¼, ¼, ¼). Each run begins with a rough one in PBEsol, which in a charged cell gives a BRMIX warning, as it starts from neutral atoms. Every run is a single point at a structure that r²SCAN relaxed in our DFT code, in a cell that a learned potential had quenched. A defect's structure is a minimum from a search about one site. It needn't be the lowest there, nor its charge the stable one. The cell has one defect for about 100 O, and a uniform background cancels any charge. Its O are matched to the perfect film's by the least movement, which also names any vacant site, and a distance from the defect is from the nearest of that site and its H. r²SCAN and LAK are meta-GGAs, and HSE06 is a screened hybrid. A quadrupole coupling, as NMR sees it, is C_Q = eQV_zz/h, where V_zz is the largest principal value in size of the electric field gradient at the nucleus, with the atoms at rest and no spin. η is that tensor's asymmetry, from 0 to 1, and near 1 the sign of C_Q means little. Q is 2.85783 for ²H, −25.58 for ¹⁷O, 772 for ¹¹⁵In, 107 for ⁷¹Ga and 122 for ⁶⁷Zn, in mb (Pyykkö, Mol. Phys. 116, 1328, 2018), the last good to 8%. The cores are frozen, so their polarisation is left out. The atoms described are any H, any hydroxyl's O, the nearest metal to any H on metal and, where electrons are trapped, the nearby metal or pair of metals whose spheres gain most s electrons in r²SCAN. Beside an H, those must also match the metals that hold the electrons in our DFT code. If that leaves no O or no metal, the most changed one is added, which is that within 4 Å whose 1s level the defect moves most, up or down. In, Ga and Zn count as bonded to O within 2.65, 2.35 and 2.5 Å, and to H within 2.45, 2.2 and 2.25, and H to O within 1.3.", "film's_making": "The film is modelled by 7 cubic, periodic and stoichiometric cells of 161 atoms, with no surface and no hydrogen of their own. A learned potential cooled each from a melt, at 10 K/ps from 1,900 to 700 K, at no pressure. 1 more of this film's cells was dropped for beginning to crystallise. r²SCAN relaxed the cells to zero pressure, though a cube keeps a shear stress of about 1 GPa, and aged them: it put a vacancy (neutral, and +2) or a proton at each O, or a hydride beside each metal atom, relaxed, undid that and relaxed again, and kept any form that was over 0.04 eV lower with no O–O or metal–metal bond. A wider search can still find lower ones. A sputtered or ALD film isn't made so, and its structure may differ.", "known_errors": "Against PySCF's r²SCAN with all electrons in 11 small molecules, the gradients at In, Ga and Zn were on average 10 to 12% too small with the usual potentials, and 2 to 4% with semicore ones, which free the next s and p shells. With either they were about 4% too small at O, and 3% too large at H. In four cells of amorphous InGaZnO₄, semicore potentials raised In's by 10%, Ga's by 9% and Zn's by 4%. No value here is corrected for that. In five defects' cells with the usual potentials, a cutoff of 600 eV or four k-points moved an element's in r²SCAN by under 1% on average. No larger cell was tried, and no second code has repeated a film.", "lab_check": "Against seven measured couplings of Zn, Ga and O in crystalline oxides and hydroxides, r²SCAN's median miss was 20%, which misses our bar of 15%, LAK's 20% and HSE06's 18%. r²SCAN's were 20 to 26% too small at three Ga, 43% at the one Zn, and up to 17% too large at three O. With semicore potentials, which we tried afterwards, its median miss was 18%. We found none at In or H, or in a film.", "series": "Quadrupole couplings: oxygen vacancies in amorphous In–Ga–Zn oxide (In:Ga:Zn = 2:1:2)", "cell": {"name": "cell 6, site 117", "atoms_with_no_defect": "In28 Ga14 Zn28 O91", "side_Å": 12.82, "film's_density_g/cm³": 6.03}, "charge": "0", "metals_about_the_vacant_site_in_the_perfect_film": "In2Zn", "atoms_within_4_Å_of_the_defect_or_described_below,_by_their_numbers_in_this_cell,_xyz_in_Å": "the vacant site: 0.00 0.00 0.00; In 7: 0.36 -0.74 -1.47; In 16: -0.91 1.45 0.81; Zn 66: 1.75 0.56 0.80; O 146: -0.35 -1.77 1.98; O 111: 0.71 1.51 2.19; Zn 52: -1.43 -2.50 0.46; O 81: 1.33 1.07 -2.37; O 97: -2.33 0.27 1.86; O 124: -0.45 -2.80 -1.18; O 113: 2.49 -1.17 1.43; O 148: -0.66 2.99 -0.51; O 76: 2.23 -1.94 -1.16; O 103: -1.59 -0.88 -2.62; O 75: 2.96 1.74 -0.17; Ga 41: -1.61 -0.98 3.03; Ga 36: 1.33 -2.48 2.20; In 18: 0.32 2.91 -2.27; O 144: -3.29 -1.80 -0.06; Ga 30: -3.84 -0.30 0.94", "about_this_form": ["In r²SCAN this form's highest filled level lies 0.3 to 0.7 eV under the conduction edge. "], "nuclei": [{"nucleus": "¹⁷O of atom 111", "is": "the most changed O within 4 Å", "neighbours_(and_how_many_O_each_metal_has)": "Ga at 1.83 Å (4 O), Zn at 1.97 Å (3 O), In at 2.13 Å (4 O)", "from_the_defect_Å": 2.75, "in_the_perfect_film": "Ga at 1.81 Å (4 O), Zn at 2.00 Å (4 O), In at 2.11 Å (5 O)", "moved_from_there_Å": 0.06, "in_the_perfect_film_in_r²SCAN": {"C_Q_MHz": 4.71, "η": 0.76}, "C_Q_MHz": {"r²SCAN": -5.05, "LAK": -4.62, "HSE06": -5.27}, "η": {"r²SCAN": 0.92, "LAK": 0.9, "HSE06": 0.93}}, {"nucleus": "¹¹⁵In of atom 7", "is": "a metal with a share of the trapped electrons", "neighbours": "O at 2.23, 2.25, 2.25, 2.27 and 2.35 Å; nearest metal Zn at 2.96 Å", "from_the_defect_Å": 1.68, "in_the_perfect_film": "O at 2.04, 2.15, 2.19, 2.20, 2.23 and 2.24 Å; nearest metal Zn at 3.03 Å", "moved_from_there_Å": 0.36, "s_electrons_gained_in_r²SCAN": 0.09, "in_the_perfect_film_in_r²SCAN": {"C_Q_MHz": -206, "η": 0.5}, "C_Q_MHz": {"r²SCAN": -111, "LAK": -120, "HSE06": -124}, "η": {"r²SCAN": 0.59, "LAK": 0.58, "HSE06": 0.59}}], "other_atoms_within_4_Å": {"columns": "the atom (and its neighbours), its distance from the defect in Å, C_Q in MHz in the perfect film in r²SCAN, the same here in r²SCAN, LAK and HSE06, and η here in r²SCAN", "rows": ["In 16 (4 O, was 5 O) 1.90 232 -191 -183 -200 0.88", "Zn 66 (3 O, was 4 O) 2.01 11.9 25.5 24.9 24.6 0.17", "O 146 (Ga2Zn) 2.68 6.81 6.14 5.85 6.30 0.53", "Zn 52 (4 O) 2.92 13.6 14.7 14.9 14.9 0.76", "O 81 (In3Zn) 2.92 -1.85 -1.30 -1.25 -1.41 0.68", "O 97 (InGa2) 2.99 4.30 4.27 4.02 4.45 0.48", "O 124 (In3Zn) 3.07 1.97 -1.99 -1.94 2.04 0.96", "O 113 (Ga2Zn2) 3.10 -2.37 -2.20 -2.12 -2.27 0.45", "O 148 (In2Zn) 3.11 4.26 4.46 3.89 4.67 0.22", "O 76 (In2GaZn) 3.18 3.64 3.24 3.10 3.37 0.67", "O 103 (In3Zn) 3.19 2.45 2.03 1.97 2.18 0.88", "O 75 (GaZn2) 3.44 4.16 4.17 3.78 4.36 0.47", "Ga 41 (4 O) 3.57 -16.0 -16.4 -16.4 -17.1 0.85", "Ga 36 (4 O) 3.57 17.8 20.6 20.6 21.2 0.52", "In 18 (5 O, was 4 O) 3.70 243 230 227 243 0.51", "O 144 (InGaZn2) 3.75 -0.98 -1.31 -1.23 -1.42 0.49", "Ga 30 (4 O) 3.96 -15.9 -16.3 -16.4 -17.1 0.33"]}, "run_times": ["r²SCAN ground state, with core levels and field gradients, in VASP, 2 runs (160 to 161 atoms): 481 to 507 s each on 16 vCPUs (AMD EPYC, Intel Xeon).", "LAK ground state, with core levels and field gradients, in VASP (160 atoms): 588 s on 16 vCPUs (Intel Xeon).", "HSE06 ground state, with core levels and field gradients, in VASP (160 atoms): 2,927 s on 16 vCPUs (AMD EPYC)."]}